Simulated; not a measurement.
{"formula": "Cs5AgAs2", "space_group": "R-3m", "property": "band gap", "method": {"name": "HSE06, without phonons or spin–orbit coupling, but for the values that name the coupling", "program": "dft", "known_error": "In our tests on 80 compounds of Cu or Ag, HSE06 missed the measured gap by 0.35 eV on average, and was usually too narrow."}, "notes": ["Coordinates of k are in the reciprocal axes of the conventional cell."], "values": {"band_gap_eV": 1.51, "gap_type": "indirect", "valence_top_at": "zone-boundary point k = (0.5, 0, 0.5)", "conduction_bottom_at": "Γ", "least_direct_gap_eV": 1.93, "least_direct_gap_at": "zone-boundary point k = (0.5, 0, 0.5)", "band_gap_with_spin_orbit_eV": 1.49}, "structure": {"cell": {"a": 6.181, "c": 28.396}, "sites": [["Cs", "3a", 0, 0, 0], ["Cs", "6c", 0, 0, 0.1359], ["Cs", "6c", 0, 0, 0.2826], ["Ag", "3b", 0, 0, 0.5], ["As", "6c", 0, 0, 0.4114]], "relaxed_in": "r²SCAN+rVV10", "starting_structure": "a calculated one from the Alexandria database"}, "ground_state": {"method": "r²SCAN+rVV10", "program": "dft", "energy_above_hull_meV_per_atom": 0, "band_gap_eV": 1.18, "magnetic_order": "none"}, "notes_on_the_results": {"notes": ["The gap with spin–orbit coupling is HSE06's, less the 0.02 eV that the coupling takes from the gap in r²SCAN on this structure."]}, "run_times": {"this_property": ["HSE06 single point with band energies (8 atoms, 49 k-points, bands at 4 k-points): 28 s on 16 vCPUs (Intel Xeon).", "r²SCAN single point, 2 runs (8 atoms): 10 s (32 k-points) and 19 s (196 k-points) on 4 vCPUs (Intel Xeon).", "r²SCAN single point with band energies, 2 runs (8 atoms, 32 k-points): 15 s (bands at 20 k-points) and 22 s (bands at 40 k-points) on 4 vCPUs (Intel Xeon).", "r²SCAN+SOC single point with band energies (8 atoms, 32 k-points, with a search for the band edges over many further k-points): 17 s on 16 vCPUs (Intel Xeon).", "Together these used 16 vCPU-minutes.", "Of these, the runs added for a study of the band edges with spin–orbit coupling (methods run: r²SCAN, r²SCAN+SOC) used 8.9 vCPU-minutes.", "A calculation may also rest on runs that weren't added for it."]}}